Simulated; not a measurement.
{"formula": "Mg2NiTa2O8", "space_group": "C2/c", "property": "relaxed structure and formation energy", "method": {"name": "r²SCAN+U (U = 2.4 eV on Ni)", "program": "dft", "known_error": "On oxides and halides with a U in our tests, it missed measured formation enthalpies by 0.03 eV per atom and volumes by 1% on average. Its competing phases and elements may have used one too. Put on one zero, their energies agreed within 0.13 meV per atom in nine of ten, but about one magnetic run in fifty ended in another state."}, "notes": ["A learned potential took the relaxation's first steps, and DFT finished it. No distortion of lower symmetry was looked for, except any that an order of spins or orbitals brings, so the crystal may be unstable against one.", "The values with spin–orbit coupling rest on a further run, with no atom moved and the spins started along c. All the others leave it out.", "The hull is built from a list of measured and predicted phases of these elements, in the same method. Most of those were relaxed by a learned potential and then loosely by DFT, which in a few left the potential's cell as it was.", "The energies of the metals with a U, and of O₂, F₂ and Cl₂, each have a shift that is fitted to measured formation enthalpies.", "A label such as O1 counts that element's sites, in the structure's order.", "The formation energy is relative to hcp Mg, Ni's fitted energy, bcc Ta and O₂'s fitted energy.", "Our list of phases has no other structure of this formula, so none was compared.", "The relaxed crystal is itself among the listed phases, one from the Materials Project.", "In our tests on oxides of divalent Mn or Ni, the gap in r²SCAN with a U was mostly too narrow, by up to 1.8 eV.", "r²SCAN+U can choose the wrong magnetic order, or give one to a crystal that really has none."], "caution": "Some of these results are doubtful; see the notes after them.", "structure": {"cell": {"a": 18.773, "b": 5.912, "c": 5.131, "beta": 89.84}, "sites": [["Mg", "8f", 0.228, 0.1425, 0.2459], ["Ni", "4e", 0, 0.1424, 0.25], ["Ta", "8f", 0.1144, 0.3335, 0.7451], ["O", "8f", 0.0582, 0.1216, 0.5859], ["O", "8f", 0.0694, 0.3875, 0.0832], ["O", "8f", 0.1858, 0.3974, 0.4563], ["O", "8f", 0.1906, 0.1453, 0.8827]], "relaxed_in": "r²SCAN+U (U = 2.4 eV on Ni)", "before_relaxation": {"source": "a calculated one from the Materials Project", "space_group": "C2/c", "cell": {"a": 19.003, "b": 5.981, "c": 5.196, "beta": 90.21}, "sites": [["Mg", "8f", 0.2273, 0.1437, 0.2449], ["Ni", "4e", 0, 0.1421, 0.25], ["Ta", "8f", 0.1149, 0.3351, 0.7431], ["O", "8f", 0.0581, 0.1235, 0.5861], ["O", "8f", 0.0702, 0.3859, 0.0806], ["O", "8f", 0.1857, 0.3969, 0.4555], ["O", "8f", 0.1908, 0.1461, 0.8801]]}}, "values": {"formation_energy_eV_per_atom": -2.883, "energy_above_hull_meV_per_atom": 28, "band_gap_eV": 3.83, "gap_is_direct": false, "least_direct_gap_eV": 4.3, "density_g_per_cm3": 6.96, "volume_Å3_per_atom": 10.95, "magnetic_order": "ferromagnetic", "kind_of_order_is_decided_in_this_method": false, "net_moment_μB_per_formula_unit": 2.0, "formation_energy_with_spin_orbit_eV_per_atom": -2.881, "band_gap_with_spin_orbit_eV": 3.82, "dimensions_of_bonding": 3, "is_polar": false, "nearest_neighbours_Å": {"Ta–O": 1.83, "Mg–O": 1.97, "Ni–O": 2.05}, "neighbours": {"Mg": "6 O at 1.97 to 2.40 Å [MgO₆ octahedron, uneven bonds, angles 75 to 111°]", "Ni": "6 O (2 at 2.05, 2 at 2.08 and 2 at 2.13 Å) [NiO₆ octahedron, angles 83 to 94°]", "Ta": "6 O (5 at 1.83 to 2.03 and 1 at 2.35 Å) [TaO₆ octahedron, uneven bonds, angles 74 to 105°]", "O1": "1 Ta at 1.83 Å and 2 Ni at 2.05 and 2.08 Å", "O2": "2 Ta at 1.95 and 2.03 Å and 1 Ni at 2.13 Å", "O3": "3 Mg (1 at 2.01, 1 at 2.24 and 1 at 2.40 Å) and 2 Ta at 2.03 and 2.35 Å", "O4": "1 Ta at 1.95 Å and 3 Mg (1 at 1.97, 1 at 1.99 and 1 at 2.08 Å)"}, "shortest_distances_of_other_pairs_Å": {"Mg–Mg": 2.94, "Mg–Ta": 2.96, "Ni–Ni": 3.07, "Ta–Ta": 3.23, "Ni–Ta": 3.52}, "lowest_mixture_of_other_formulas": [{"formula": "MgTa2O6", "space_group": "Pbcn", "share_of_atoms": 0.462, "formation_energy_eV_per_atom": -3.239, "structure_is_by_analogy": true}, {"formula": "Mg4Ta2O9", "space_group": "P-3c1", "share_of_atoms": 0.385, "formation_energy_eV_per_atom": -3.187, "structure_is_from": "the Materials Project"}, {"formula": "NiO", "space_group": "Fm-3m", "share_of_atoms": 0.154, "formation_energy_eV_per_atom": -1.234, "structure_is_from": "the Materials Project"}], "energy_above_that_mixture_meV_per_atom": 28}, "notes_on_the_results": {"notes": ["Through its 6 O, Mg shares a face with 1 Ta, edges with 6 Mg, and corners with 6 Ta. Through its 6 O, Ni shares edges with 2 Ni, and corners with 8 Ta. Through its 6 O, Ta shares a face with 1 Mg, edges with 2 Ta, and corners with 6 Mg and 4 Ni.", "The MgTa₂O₆ in the mixture lies 6 meV per atom below a measured form, which is in space group P4_2/mnm (COD 2002433).", "The magnetic order is undecided, since the lowest states are too close to rank with confidence.", "Occupations of the d shells' natural orbitals, out of 1 for each spin, with U = 2.4 eV on Ni: Ni, majority 1.00 × 3, 0.99 × 2 and minority 1.00 × 3, 0.13, 0.12.", "The band gap runs from the top of the valence bands at a point near k = (0.19, 0, −0.31) in the majority spin to the bottom of the conduction bands at Γ in the other. The least direct gap within one spin lies at Γ. Here k is in the reciprocal axes of the conventional cell."]}, "run_times": {"relaxation_and_ground_state": ["The learned potential PET-OMat, first guess at the structure, which DFT may not use (26 atoms): 9 s on 4 vCPUs (Intel Xeon).", "r²SCAN+U single point, 4 runs: from 12 s (26 atoms, 36 k-points, light settings) to 77 s (52 atoms, 64 k-points, spin-polarised) on 4 vCPUs, summing to 3.5 min.", "r²SCAN+U single point, 13 runs (spin-polarised, light settings): from 10 s (26 atoms, 36 k-points) to 57 s (52 atoms, 30 k-points) on 16 vCPUs, summing to 4.9 min.", "r²SCAN+U relaxation (26 atoms, 36 k-points, spin-polarised, 7 steps): 13 s on 16 vCPUs (AMD EPYC).", "r²SCAN+U single point with band energies, 4 runs (26 atoms, spin-polarised): from 18 s (25 k-points, bands at 18 k-points) to 98 s (128 k-points, bands at 24 k-points) on 4 vCPUs, summing to 3.7 min.", "r²SCAN+U+SOC single point with band energies (26 atoms, 25 k-points, bands at 18 k-points): 9.2 min on 4 vCPUs (Intel Xeon 6975P-C).", "Together these used 2.5 vCPU-hours."]}}